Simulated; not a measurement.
{"formula": "Ba3Nb2O8", "space_group": "R-3m", "property": "quasiparticle band gap", "method": {"name": "G₀W₀ from r²SCAN, without phonons or spin–orbit coupling, but for the values that name the coupling", "program": "dft", "known_error": "In our tests on 47 oxides of early transition metals, G₀W₀ from r²SCAN was nearly always too wide: by 0.3 eV on average against ten band gaps, and by 1.2 against 37 edges of absorption. With Ti, V or Cr that is probably partly because our basis is incomplete."}, "notes": ["For the gap with spin–orbit coupling, each band edge is moved as the coupling moves it in r²SCAN.", "Excitons absorb light below this gap: by some tens of meV in a covalent semiconductor, by up to several tenths of an eV in an oxide, and by 1 to 4 eV where molecular ions or separate groups, such as NO₂⁻ or VO₄³⁻, hold them.", "The DFT code gives the quasiparticle levels, and our own scripts extrapolate them in plane waves and k-points and interpolate them onto a denser mesh of k-points.", "Coordinates of k are in the reciprocal axes of the conventional cell."], "structure": {"cell": {"a": 6.06, "c": 21.367}, "sites": [["Ba", "3a", 0, 0, 0], ["Ba", "6c", 0, 0, 0.1993], ["Nb", "6c", 0, 0, 0.4055], ["O", "6c", 0, 0, 0.3196], ["O", "18h", 0.1663, 0.8337, 0.5655]], "relaxed_in": "r²SCAN", "starting_structure": "a measured one from the Crystallography Open Database"}, "values": {"band_gap_eV": 6.71, "gap_type": "indirect, but nearly direct", "valence_top_at": "zone-boundary point k = (0, 0.5, 1)", "conduction_bottom_at": "Γ", "least_direct_gap_eV": 6.8, "least_direct_gap_at": "Γ", "numerical_error_eV": 0.1, "quasiparticle_weight_at_valence_top": 0.76, "quasiparticle_weight_at_conduction_bottom": 0.85, "gap_between_the_same_states_in_r²SCAN_eV": 5.29, "gap_between_the_same_states_with_bare_exchange_eV": 14.1, "band_gap_with_spin_orbit_eV": 6.71, "least_direct_gap_with_spin_orbit_eV": 6.8}, "ground_state": {"method": "r²SCAN", "program": "dft", "energy_above_hull_meV_per_atom": 24, "band_gap_eV": 5.27, "magnetic_order": "none"}, "notes_on_the_results": {"notes": ["On 32 k-points, with the screening and the empty bands cut off at 100 eV, G₀W₀'s gap is an unconverged 6.14 eV. Extrapolating the mesh, from 16 and 32 points, changes that by −0.01 eV. Extrapolating the basis, by runs with harder PAW files and cutoffs of up to 260 eV on a coarser mesh, and by a remainder that is fitted to higher cutoffs in small cells, changes it by +0.58 eV. The numerical error is about ±0.10 eV, mostly from the basis.", "Spin–orbit coupling changes r²SCAN's gap by under 0.02 eV."]}, "run_times": {"this_property": ["G₀W₀@r²SCAN quasiparticle energies with their ground state, 5 runs (13 atoms): from 8 s (4 k-points, 566 bands, 100 eV screening cutoff) to 28 s (32 k-points, 566 bands, 100 eV screening cutoff) on 4 vCPUs, summing to 1.7 min.", "G₀W₀@r²SCAN quasiparticle energies with their ground state (13 atoms, 4 k-points, 2,209 bands, 260 eV screening cutoff): 31 s on 16 vCPUs (AMD EPYC).", "r²SCAN single point with band energies (13 atoms, 50 k-points, bands at 4 k-points): 4 s on 4 vCPUs (AMD EPYC 9R45).", "r²SCAN+SOC single point with band energies (13 atoms, 50 k-points, with a search for the band edges over many further k-points): 13 s on 16 vCPUs (Intel Xeon).", "Together these used 19 vCPU-minutes."]}}